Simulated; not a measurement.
{"material": "amorphous SiO₂/largely crystalline HfO₂ with an oxide layer of 75% Dy and 25% Ba", "family": "dipole layers between amorphous silica and largely crystalline hafnia", "design": {"dopant": "Dy", "codopant": "Ba", "share": 25}, "added_cations_1e14_per_cm2": {"Ba": 1.81, "Dy": 5.44}, "method": "Learned potentials made this structure. NEP89 quenched the two films, and PET-MAD relaxed them, and then, with every mass set to 25 u, melted the middle of the stack at 5000 K, held it at 3200 K for 4.5 ps, cooled it to 1400 K in 9 ps and then to 100 K, and relaxed it. r²SCAN in our DFT code at 500 eV (PAW, Γ point, dipole correction) then relaxed it for up to 12 steps, towards 0.12 eV/Å. Atoms tagged 0 stayed where the potentials put them, and those tagged 2 moved as one body. The undoped stacks' and crystalline oxides' values were calculated beforehand in our DFT code, with the same PAW files. A threshold shift is the vacuum step of a blank, which is the same stack with a layer of HfO₂, less this stack's. The learned potential is poor for open 4f shells, so it melted Y in place of Dy, and only the DFT relaxation tells the two apart. There Dy is trivalent, with its 4f electrons held in the core, so their levels are left out of the gap.", "check_against_measurements": "This method missed its check: for six elements, differences between mean shifts were 0.32 V off, where 0.25 was allowed and predicting no change gives 0.44. That supports a large change's direction, and not its size. The other quantities are unchecked. No measured shift was compared for Ba. Measured with Dy alone, in other stacks: about −0.25 V from a 1 nm cap, of which an unknown share reached the interface (Van Elshocht et al., Journal of Vacuum Science and Technology B 27, 209, 2009).", "limits": "There is no silicon channel, gate metal or fixed charge, and the layer was put at the interface by hand. The potentials have no explicit long-range electrostatics. PET-MAD's energies favour large dipoles more than r²SCAN's do, so it probably exaggerates differences between layers. The slab's free faces can set its gap. The melt's height is fixed by an assumed volume for each oxide, which the added thickness mostly repeats.", "note": "This is one small glass. Its step scatters from glass to glass by 0.6 to 1.2 V, depending on the layer, so only the mean of many is a prediction. A state's shares are as our DFT code divides it among the atoms, and another division would give other shares.", "caution": "Some of these results are doubtful; see the notes after them.", "zero_of_the_shifts": "The blank only adds HfO₂ to HfO₂, which should shift nothing, yet its vacuum step lies 0.26 ± 0.05 V from that of the stack with no layer, for an unknown cause. So the zero of these shifts is unsure by about that much, and those from the blank were mostly more negative than the measured ones.", "threshold_shift_of_all_cells_V": {"mean": -0.667, "standard_error": 0.075, "cells": 128, "mean_from_the_stack_with_no_layer": -0.402}, "r2SCAN": {"vacuum_step_hafnia_less_silica_eV": 0.139, "slab_gap_eV": 3.777, "highest_filled_state_shares": {"O": 0.93, "Si": 0.0, "Hf": 0.01, "Dy": 0.02, "Ba": 0.03}, "lowest_empty_state_shares": {"O": 0.67, "Si": 0.29, "Hf": 0.0, "Dy": 0.02, "Ba": 0.02}, "threshold_shift_V": -1.961, "largest_force_left_eV_per_angstrom": 0.177, "dopants": {"Ba": {"effective_coordination_number": 4.95, "oxygen_bond_angstrom": 2.665, "share_of_its_oxygens_on_Si": 0.4, "share_of_its_oxygens_on_Hf": 0.5}, "Dy": {"effective_coordination_number": 5.21, "oxygen_bond_angstrom": 2.271, "share_of_its_oxygens_on_Si": 0.17, "share_of_its_oxygens_on_Hf": 0.74}}, "Si_O_Si_bridges": 46, "oxygens_on_one_Si": 4, "O_O_bonds": 0}, "structure_from_the_learned_potentials": {"cell_angstrom": [10.5, 10.5, 29.0], "elements": "O O Si O O O O O O Si Si Si Si O O Si O Si O O O Si Si O O Si O O Si O O O O Si O Si Si O O Si O O O O O O O O Si O O O Si O O O O Si Si Si Si O Si Si O O O O O Si O O Hf O O Hf O Hf Hf O O O Hf Hf O O Hf O Hf O Hf O O O Hf O Hf O O O O O Hf O O O O O O O O O O O O O O O O Hf O O Hf Hf O O O Hf O O Hf Hf O O O Hf O O Hf Hf O Hf Hf Hf O O O Dy Dy Dy Ba Ba O O O O Dy Dy O O O Dy O", "tags": "1100100101001000111011101110101010011110011010010110010101100001001110102121212121212111222222121111122122221112111121111112112222112222122121221111111111111111111", "positions_angstrom": [[7.933, 3.213, 12.42], [4.376, 8.442, 9.839], [0.344, 5.976, 6.132], [9.718, 9.804, 5.32], [2.857, 4.411, 8.885], [4.152, 6.838, 7.819], [7.251, 0.693, 5.204], [9.47, 5.077, 11.594], [0.529, 8.757, 7.439], [6.894, 10.045, 11.279], [0.458, 9.596, 8.811], [3.5, 6.407, 6.392], [5.466, 5.648, 11.653], [6.832, 5.11, 6.682], [0.654, 3.058, 7.863], [5.507, 4.121, 6.55], [6.872, 10.286, 9.69], [9.429, 8.58, 11.007], [8.151, 5.388, 9.168], [6.113, 8.684, 7.824], [1.318, 2.725, 10.178], [4.359, 4.04, 9.425], [9.488, 5.625, 10.076], [4.323, 5.068, 5.935], [9.32, 1.235, 13.577], [1.556, 9.35, 11.286], [0.372, 5.13, 9.416], [5.189, 3.599, 8.058], [0.467, 1.373, 10.104], [5.562, 2.706, 5.678], [4.668, 4.702, 12.682], [8.28, 10.356, 7.408], [7.27, 0.889, 12.013], [6.818, 10.139, 8.091], [4.544, 0.043, 5.288], [8.618, 1.753, 12.234], [1.343, 3.885, 9.065], [2.908, 8.892, 12.026], [9.65, 9.63, 9.793], [5.759, 1.071, 5.842], [3.595, 9.379, 7.439], [5.462, 9.617, 11.869], [4.852, 7.111, 12.106], [9.48, 6.137, 7.061], [3.374, 0.19, 16.342], [8.721, 3.647, 7.412], [3.735, 7.748, 5.43], [1.599, 8.879, 9.738], [0.486, 8.895, 5.805], [9.539, 1.682, 10.846], [9.535, 7.206, 10.246], [1.92, 6.02, 6.609], [4.563, 8.34, 8.243], [4.13, 3.076, 10.732], [1.916, 9.595, 5.36], [5.177, 5.317, 10.103], [0.292, 7.362, 5.235], [4.387, 8.52, 11.438], [3.657, 3.383, 12.343], [8.717, 0.44, 5.936], [3.476, 9.358, 5.81], [0.119, 4.393, 5.653], [10.071, 3.192, 6.647], [8.274, 4.761, 12.668], [9.642, 1.796, 5.935], [0.574, 0.648, 8.435], [6.187, 10.277, 15.22], [1.302, 0.444, 11.203], [2.165, 3.856, 12.65], [8.234, 5.179, 7.549], [8.008, 8.893, 11.682], [5.866, 0.78, 7.438], [6.671, 5.912, 22.269], [8.338, 3.024, 18.13], [4.922, 7.026, 21.978], [6.612, 7.048, 18.259], [6.67, 4.539, 23.741], [4.954, 4.33, 19.643], [1.424, 3.248, 23.369], [8.284, 8.217, 17.967], [3.173, 4.539, 23.74], [6.725, 0.454, 20.112], [8.423, 8.499, 23.365], [3.192, 4.676, 17.11], [1.425, 9.754, 21.782], [10.159, 3.008, 16.263], [8.457, 4.401, 19.608], [8.425, 0.45, 17.974], [3.171, 5.912, 22.266], [3.172, 9.789, 23.741], [10.172, 0.666, 22.265], [10.172, 4.542, 23.742], [3.173, 2.098, 23.795], [6.673, 7.348, 23.794], [1.242, 9.886, 19.642], [1.424, 4.503, 21.785], [3.412, 1.466, 17.968], [10.141, 5.682, 20.086], [6.696, 3.18, 19.968], [6.747, 8.384, 19.919], [6.148, 7.411, 16.226], [8.421, 4.504, 21.786], [8.423, 3.248, 23.368], [5.261, 0.308, 18.02], [10.172, 2.1, 23.793], [3.172, 7.348, 23.791], [4.922, 1.777, 21.978], [10.172, 7.351, 23.793], [6.632, 5.697, 20.012], [3.652, 8.211, 15.216], [4.866, 5.478, 17.975], [8.421, 9.753, 21.781], [7.232, 2.043, 16.104], [10.069, 0.497, 20.102], [1.635, 8.626, 18.165], [3.275, 0.169, 19.968], [8.422, 7.028, 21.977], [3.222, 5.526, 20.24], [5.115, 2.811, 17.998], [6.791, 1.773, 18.471], [4.843, 8.281, 18.248], [3.123, 2.795, 16.357], [10.105, 1.795, 17.821], [6.672, 0.663, 22.268], [10.474, 0.242, 16.148], [2.975, 3.312, 19.04], [10.172, 9.792, 23.734], [1.424, 8.498, 23.365], [4.922, 9.75, 21.784], [1.424, 1.78, 21.978], [8.485, 9.52, 19.573], [1.406, 4.508, 19.71], [4.923, 4.501, 21.783], [6.673, 2.098, 23.794], [6.673, 9.789, 23.74], [4.923, 8.496, 23.367], [8.243, 5.58, 17.896], [8.422, 1.779, 21.977], [3.172, 0.663, 22.269], [4.95, 9.203, 16.31], [1.422, 7.028, 21.976], [5.14, 9.612, 19.689], [10.171, 5.914, 22.269], [4.923, 3.247, 23.367], [7.0, 5.684, 12.171], [0.239, 8.668, 12.021], [5.962, 4.341, 15.326], [10.29, 7.092, 18.01], [8.328, 0.286, 15.49], [8.115, 4.102, 16.092], [0.931, 6.015, 13.97], [1.308, 2.03, 14.448], [8.811, 5.066, 14.134], [3.095, 5.452, 15.352], [1.448, 0.994, 18.303], [0.311, 7.487, 15.909], [5.194, 2.279, 15.249], [1.613, 9.18, 16.137], [10.41, 3.208, 19.374], [1.483, 5.387, 17.888], [10.189, 8.502, 19.773], [4.992, 6.249, 14.779], [4.113, 2.215, 13.357]]}, "structure_after_r2SCAN": {"cell_angstrom": [10.5, 10.5, 29.0], "elements": "O O Si O O O O O O Si Si Si Si O O Si O Si O O O Si Si O O Si O O Si O O O O Si O Si Si O O Si O O O O O O O O Si O O O Si O O O O Si Si Si Si O Si Si O O O O O Si O O Hf O O Hf O Hf Hf O O O Hf Hf O O Hf O Hf O Hf O O O Hf O Hf O O O O O Hf O O O O O O O O O O O O O O O O Hf O O Hf Hf O O O Hf O O Hf Hf O O O Hf O O Hf Hf O Hf Hf Hf O O O Dy Dy Dy Ba Ba O O O O Dy Dy O O O Dy O", "tags": "1100100101001000111011101110101010011110011010010110010101100001001110102121212121212111222222121111122122221112111121111112112222112222122121221111111111111111111", "positions_angstrom": [[8.189, 3.066, 12.805], [4.404, 8.449, 9.832], [0.344, 5.976, 6.132], [9.718, 9.804, 5.32], [2.874, 4.464, 8.852], [4.152, 6.838, 7.819], [7.251, 0.693, 5.204], [9.472, 4.544, 11.285], [0.529, 8.757, 7.439], [6.934, 10.09, 11.28], [0.458, 9.596, 8.811], [3.5, 6.407, 6.392], [5.639, 5.627, 11.516], [6.832, 5.11, 6.682], [0.654, 3.058, 7.863], [5.507, 4.121, 6.55], [6.893, 10.282, 9.68], [9.479, 8.556, 11.092], [8.174, 5.529, 9.128], [6.113, 8.684, 7.824], [1.327, 2.812, 10.158], [4.377, 4.081, 9.376], [9.522, 5.568, 10.06], [4.323, 5.068, 5.935], [9.566, 0.903, 13.41], [1.65, 9.394, 11.252], [0.411, 5.238, 9.285], [5.189, 3.599, 8.058], [0.553, 1.418, 10.076], [5.562, 2.706, 5.678], [4.846, 4.67, 12.517], [8.28, 10.356, 7.408], [7.328, 0.973, 11.929], [6.818, 10.139, 8.091], [4.544, 0.043, 5.288], [8.771, 1.635, 12.25], [1.359, 3.946, 9.024], [2.974, 8.834, 11.99], [9.623, 9.392, 9.707], [5.759, 1.071, 5.842], [3.595, 9.379, 7.439], [5.493, 9.672, 11.856], [5.094, 7.11, 12.005], [9.48, 6.137, 7.061], [3.833, 0.206, 15.974], [8.721, 3.647, 7.412], [3.735, 7.748, 5.43], [1.633, 8.901, 9.711], [0.486, 8.895, 5.805], [9.606, 1.609, 10.8], [9.6, 7.009, 10.749], [1.92, 6.02, 6.609], [4.563, 8.34, 8.243], [4.238, 3.043, 10.596], [1.916, 9.595, 5.36], [5.233, 5.359, 9.984], [0.292, 7.362, 5.235], [4.485, 8.514, 11.434], [3.872, 3.339, 12.214], [8.717, 0.44, 5.936], [3.476, 9.358, 5.81], [0.119, 4.393, 5.653], [10.071, 3.192, 6.647], [8.466, 4.647, 12.573], [9.642, 1.796, 5.935], [0.574, 0.648, 8.435], [6.571, 10.344, 14.836], [1.477, 0.502, 11.115], [2.379, 3.798, 12.51], [8.234, 5.179, 7.549], [8.047, 8.95, 11.701], [5.866, 0.78, 7.438], [7.203, 5.963, 21.842], [8.867, 3.05, 17.76], [5.454, 7.076, 21.55], [7.143, 7.106, 17.832], [7.202, 4.59, 23.314], [5.483, 4.41, 19.218], [1.956, 3.299, 22.942], [8.798, 8.308, 17.499], [3.705, 4.59, 23.312], [7.233, 0.49, 19.705], [8.955, 8.55, 22.937], [3.684, 4.66, 16.722], [1.957, 9.805, 21.355], [10.664, 3.047, 15.876], [8.987, 4.449, 19.199], [8.92, 0.485, 17.63], [3.703, 5.963, 21.839], [3.704, 9.84, 23.314], [10.704, 0.716, 21.838], [10.704, 4.593, 23.314], [3.704, 2.149, 23.368], [7.204, 7.399, 23.366], [1.759, 9.923, 19.23], [1.956, 4.554, 21.358], [3.912, 1.493, 17.598], [10.659, 5.739, 19.658], [7.214, 3.249, 19.565], [7.277, 8.42, 19.487], [6.676, 7.511, 15.82], [8.952, 4.554, 21.359], [8.955, 3.299, 22.941], [5.772, 0.335, 17.606], [10.704, 2.151, 23.366], [3.703, 7.399, 23.364], [5.454, 1.828, 21.551], [10.704, 7.402, 23.365], [7.142, 5.759, 19.575], [4.103, 8.216, 14.859], [5.393, 5.508, 17.488], [8.953, 9.804, 21.354], [7.722, 1.974, 15.833], [10.59, 0.542, 19.67], [2.15, 8.64, 17.773], [3.8, 0.204, 19.546], [8.954, 7.079, 21.55], [3.761, 5.591, 19.797], [5.606, 2.849, 17.624], [7.285, 1.825, 18.084], [5.336, 8.3, 17.859], [3.624, 2.785, 15.969], [10.604, 1.818, 17.45], [7.204, 0.714, 21.841], [10.95, 0.243, 15.888], [3.469, 3.354, 18.634], [10.704, 9.842, 23.307], [1.955, 8.55, 22.938], [5.454, 9.801, 21.356], [1.956, 1.831, 21.551], [9.002, 9.559, 19.18], [1.921, 4.555, 19.295], [5.455, 4.552, 21.356], [7.205, 2.149, 23.367], [7.205, 9.84, 23.312], [5.455, 8.547, 22.94], [8.756, 5.616, 17.475], [8.954, 1.83, 21.55], [3.704, 0.714, 21.842], [5.382, 9.231, 15.934], [1.954, 7.079, 21.549], [5.659, 9.642, 19.279], [10.703, 5.965, 21.842], [5.455, 3.298, 22.94], [7.179, 5.543, 12.017], [0.316, 8.832, 12.025], [6.453, 4.28, 14.934], [10.78, 7.117, 17.63], [8.738, 0.067, 15.36], [8.575, 4.052, 15.739], [1.312, 5.938, 13.746], [1.709, 1.886, 14.188], [9.168, 5.258, 13.857], [3.56, 5.477, 15.0], [1.961, 1.052, 17.926], [0.754, 7.536, 15.535], [5.686, 2.172, 14.903], [2.097, 9.17, 15.758], [10.931, 3.258, 18.982], [1.973, 5.411, 17.464], [10.697, 8.545, 19.363], [5.492, 6.226, 14.532], [4.384, 2.138, 13.127]]}, "notes_on_the_results": {"known_limit": "Where our DFT code holds a lanthanide's 4f shell in the core, it uses pslibrary's PAW files with an added f projector. That projector was set by agreement with VASP, so a repeat in VASP isn't wholly independent. "}, "run_times": ["melt and quench of 2 cells with the learned potential PET-MAD, 64 runs (163 atoms): 2,041 to 4,757 s each on 4 vCPUs (AMD EPYC, Intel Xeon).", "r²SCAN relaxation in our DFT code, 128 runs (163 atoms): 119 to 1,450 s each on 16 vCPUs (AMD EPYC, Intel Xeon).", "HSE06 single point in our DFT code, 4 runs (163 atoms): 458 to 1,595 s each on 16 vCPUs (AMD EPYC, Intel Xeon)."]}